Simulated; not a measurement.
{"fragment": "Ru(cyclo[CH2CHCHCHCHCH])(CO)3", "formula": "RuC9H7O3", "covered_by": "O*, 16 in the cell, or 10.1 a nm²", "face": "Ru(0001)", "about": "Part of a network of reactions for the thermal atomic layer deposition of Ru on itself. The slab was cut from the crystal at rev-vdW-DF2's lattice (a = 2.711, c = 4.276 Å), and is 6.4 Å thick, with its lowest 50% of atoms held. In rev-vdW-DF2's tests of this slab with Cl, CO and an adatom, a finer k-mesh than the energies' moved an energy of adsorption by up to 0.01 eV (0.5%), a wider cell (where the site was the same) by 0.01 eV (0.6%), and more held layers by 0.07 eV (3.3%), where the percentages are of those energies' mean size.", "method": "Plane-wave PAW DFT in our DFT code. rev-vdW-DF2 made the structures and vibrations, from starts that learned potentials proposed, and r²SCAN+rVV10, optB88-vdW and RPBE are single points on those structures. optB88-vdW is close kin to rev-vdW-DF2, so their agreement shows little. RPBE has no dispersion, so it binds large fragments too weakly, to the slab and to each other. A star marks what is adsorbed. Energies are electronic, with no zero-point energy unless they say so. PET-MAD ran with D3 dispersion. The slab is Ru100, with its lowest 50 atoms held, in a cell of 1.59 nm² by 27.5 Å, with a dipole correction. Its k-mesh is 2×2 shifted for structures and 3×3 shifted for energies, which are extrapolated from a Gaussian smearing of 0.2 eV. Each energy had a search for lower electronic states. rev-vdW-DF2's also tested for a magnet, and the other methods have spin only where it found one. In a bond or a structure the slab's atoms are marked (s) and the layer's (l), and z is from the slab's highest atom under the layer alone. Atoms count as bonded within 1.22 times the sum of their covalent radii plus 0.1 Å, and hollows of different stacking aren't told apart. Wavenumbers are with the slab held still, so by the reduced mass the stretch of a bond to one of its atoms is too low, by up to about half where that atom is much the lighter. The layer is held still too, so the stretch of a heavy atom's bond to one of its light atoms can be several times too low. The layer's copies are spectators, and whatever the equation names is added to them. Every structure has that same count, which stay whole on the slab but are arranged anew, and its energy is taken against the layer alone, as its own search arranged it, which needn't be the lowest way. What is added can squeeze the spectators into the rest of a small cell, which can cost more than on a wide face at this coverage. Only a metal atom that is added, bare or in a complex, may bond to spectators, and not if one of its ligands is their like. Any other bond to one counts as another species, and so as another step. Whether such a layer would form, or last at a process's temperature, isn't tested here.", "the_layer_alone_in_rev-vdW-DF2": {"copies_by_their_bonds": {"O to 3 Ru": 16}}, "known_errors": ["Against 9 binding energies of H, O and small molecules on Ru, Rh and Ir, derived from measurements, the mean absolute error was 0.33 eV (29% of the mean size) in rev-vdW-DF2, 0.49 (43%) in r²SCAN+rVV10, 0.33 (29%) in optB88-vdW and 0.29 (25%) in RPBE. In rev-vdW-DF2, all of them were too strong. RPBE's error is mostly that of NH₃ and two alkanes, which it binds too weakly or not at all. In rev-vdW-DF2, 7 differences between them of over 0.2 eV (0.61 on average) were 25% off, and 100% had the right sign. So rev-vdW-DF2 missed our pass mark (0.2 eV and 25%, with differences under 50% off and 85% right in sign). Trends between faces are barely tested. No measured case had a halogen, a precursor or a large ligand, or was on Mo or a compound.", "In all 26 whole reactions that were checked against tabulated enthalpies (of metal halides, carbonyls and RuO₄), all four methods put the way from the gaseous precursor to the film too far uphill, by a mean 1.6 to 1.9 eV a molecule (47% to 57% of the mean size). Their spread doesn't show this error, and how it's shared among the steps is unknown.", "That check is of clean faces. Among spectators only two values were checked, water's binding among O on Ru and CO's barrier to burning among O on Rh (with 0.44 of a layer, against the measured 0.5), and the mean absolute error was 0.18 eV (20% of the mean size) in rev-vdW-DF2, 0.33 (37%) in r²SCAN+rVV10, 0.18 (21%) in optB88-vdW and 0.27 (30%) in RPBE. These are too few for a pass.", "A lower arrangement may exist. A fragment that is no step's reactant has seldom had such a start.", "Of 161 random states and tops on covered faces, a search twice as long from another seed found one lower by over 0.1 eV for 29 (18%), by 1.12 eV at most, and only a higher one for 25. It found one for 1 of the 2 that had none.", "In 14 random cases with no spin in the narrower cells, VASP's r²SCAN+rVV10 gave the saddles' heights over their two ends within 0.008 eV of this program's on average (1.0% of their mean size), and 0.04 eV at worst."], "search": "The learned potential PET-MAD relaxed 56 starts, and then 32 changes to the lowest. Some were set aside, as it broke up (7 starts). Another learned potential relaxed the lowest again. DFT relaxed 4 of the proposed structures.", "reaction": "Ru(solid) + 9 CH4(g) + 3 H2O(g) → Ru(cyclo[CH2CHCHCHCHCH])(CO)3* + 17.5 H2(g)", "its_energy_eV": {"covered": {"rev-vdW-DF2": 11.14, "r²SCAN+rVV10": 12.31, "optB88-vdW": 10.66, "RPBE": 14.33, "range": "3.67 eV, 30% of their mean size (1.65 eV without RPBE)", "signs": "agree"}, "clean": {"rev-vdW-DF2": 8.57, "r²SCAN+rVV10": 9.54, "optB88-vdW": 8.53, "RPBE": 12.34}}, "rise_from_the_clean_face_eV": {"rev-vdW-DF2": 2.57, "r²SCAN+rVV10": 2.77, "optB88-vdW": 2.12, "RPBE": 1.99, "range": "0.78 eV, 33% of their mean size (0.65 eV without RPBE)", "signs": "agree"}, "in_rev-vdW-DF2": {"bonded": "Ru to 3 Ru; C to 1 Ru", "bonded_on_the_clean_face": "Ru to 3 Ru; C to 1 Ru (×2); C to 3 Ru (×2); H to 1 Ru; O to 1 Ru (×2); C to 2 Ru", "bonds_to_the_slab_Å": {"Ru1–Ru(s)": [2.7, 2.74, 2.77], "C15–Ru(s)": [1.97]}, "own_bonds_Å": {"C2–C4": 1.42, "C4–C6": 1.36, "Ru1–C8": 2.51, "C6–C8": 1.46, "Ru1–H9": 1.81, "C8–H9": 1.3, "Ru1–C11": 2.34, "C8–C11": 1.47, "C2–C13": 1.38, "C11–C13": 1.43, "Ru1–C15": 2.29, "C15–O16": 1.17, "Ru1–C17": 1.9, "C17–O18": 1.15, "Ru1–C19": 1.92, "C19–O20": 1.15}, "bader_charge_e": 0.34, "bader_charges_e": {"Ru1": 0.58, "C2": -0.0, "C4": 0.0, "C6": 0.01, "C8": -0.05, "C11": -0.09, "C13": -0.0, "C15": 0.76, "O16": -1.08, "C17": 0.96, "O18": -1.08, "C19": 0.99, "O20": -1.08}, "work_function_eV": {"the_layer_alone": 6.42, "with_it": 5.21}, "wavenumbers_cm-1": "42 57 59 77 86 91 101 103 106 129 139 168 200 206 231 290 363 386 391 416 420 438 453 477 510 541 554 566 592 702 750 792 866 909 953 966 980 990 997 1023 1133 1161 1175 1312 1329 1339 1416 1438 1503 1534 1599 1835 1993 2031 2997 3081 3091 3101 3106 3119", "to_the_nearest_spectators_Å": ["H7–O(l) 2.52", "H7–O(l) 2.78", "O18–O(l) 2.87"], "structure_Å": "Ru1 0.00 0.00 2.28; C2 -0.35 -2.11 5.59; H3 -1.08 -2.34 6.37; C4 0.23 -3.17 4.84; H5 -0.04 -4.20 5.06; C6 1.17 -2.92 3.88; H7 1.64 -3.72 3.32; C8 1.53 -1.54 3.54; H9 1.03 -1.48 2.34; H10 2.57 -1.39 3.20; C11 0.97 -0.46 4.36; H12 1.56 0.44 4.49; C13 0.03 -0.80 5.38; H14 -0.36 -0.01 6.02; C15 1.97 1.10 1.92; O16 2.68 1.48 2.77; C17 -1.61 -0.79 2.90; O18 -2.61 -1.15 3.35; C19 -0.60 1.63 3.11; O20 -0.95 2.54 3.72; Ru(s) -1.20 0.72 -0.02; Ru(s) 0.10 -1.47 -0.03; Ru(s) 1.45 0.78 0.05; O(l) 2.83 -3.11 1.19; O(l) 1.47 -5.52 1.20; O(l) -2.65 -3.06 1.20"}, "doubts": ["Some of these results are doubtful; see the notes after them."], "notes_on_the_results": {"doubts": ["In rev-vdW-DF2 1 of 4 starts of Ru(cyclo[CH2CHCHCHCHCH])(CO)3* on the clean face didn't stay as they were. The lowest of those became Ru(cyclo[CH2CHCHCHCHCH])(CO)2* + CO*, 0.37 eV below the given state, which may be short-lived."]}, "run_times": ["a search for a fragment's layers with the learned potential PET-MAD (137 atoms): 3,325 s on 16 vCPUs (AMD EPYC).", "anneals by molecular dynamics, and relaxations with a learned potential, and not DFT (116 atoms): 103 s on one shared H100.", "relaxations with a learned potential, and not DFT, 2 runs (116 to 136 atoms): 1 to 4 s each on one shared H100.", "rev-vdW-DF2 relaxation of a slab in our DFT code, 8 runs (116 to 136 atoms): 72 to 1,590 s each on 16 vCPUs (AMD EPYC, Intel Xeon).", "rev-vdW-DF2 single point on a slab in our DFT code, with a search for lower electronic states, 3 runs (116 atoms): 77 to 1,006 s each on 16 vCPUs (AMD EPYC).", "a search for a fragment's poses with the learned potential PET-MAD (120 atoms): 400 s on 16 vCPUs (AMD EPYC).", "a search for a fragment's poses among spectators with the learned potential PET-MAD (136 atoms): 852 s on 16 vCPUs (Intel Xeon).", "r²SCAN+rVV10 single point on a slab in our DFT code, with a search for lower electronic states, 2 runs (116 to 136 atoms): 572 to 958 s each on 16 vCPUs (AMD EPYC).", "optB88-vdW single point on a slab in our DFT code, with a search for lower electronic states, 2 runs (116 to 136 atoms): 109 to 229 s each on 16 vCPUs (AMD EPYC).", "RPBE single point on a slab in our DFT code, with a search for lower electronic states, 2 runs (116 to 136 atoms): 77 to 134 s each on 16 vCPUs (AMD EPYC).", "a run of our DFT code that needed more memory (136 atoms): 1,444 s on 16 vCPUs (AMD EPYC).", "rev-vdW-DF2 single point on a slab in our DFT code, with a search for lower electronic states (136 atoms): 832 s on 32 vCPUs (Intel Xeon).", "rev-vdW-DF2 force constants of an adsorbate by finite differences in our DFT code, 4 runs (136 atoms): 1,606 to 3,126 s each on 16 vCPUs (AMD EPYC, Intel Xeon)."]}